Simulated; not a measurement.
{"formula": "SrZrIr2Al", "space_group": "I-4m2", "property": "relaxed structure and formation energy", "method": {"name": "r²SCAN", "program": "our DFT code", "known_error": "On alloys and other crystals with few anions or none in our tests, it missed measured formation enthalpies by 0.05 eV per atom and volumes by 1.5% on average. Its competing phases and elements may have used any of our builds. Put on one zero, their energies agreed within 0.13 meV per atom in nine of ten, but about one magnetic run in fifty ended in another state."}, "notes": ["A learned potential took the relaxation's first steps, and DFT finished it. No distortion of lower symmetry was looked for, except any that an order of spins or orbitals brings, so the crystal may be unstable against one.", "The values with spin–orbit coupling rest on a further run, with no atom moved. All the others leave it out. In our tests on six compounds, our DFT code and VASP differed by 0.01 eV per atom on average in the coupling's effect on the formation energy.", "The hull is built from a list of measured and predicted phases of these elements, in the same method. Most of those were relaxed by a learned potential and then loosely by DFT, which in a few left the potential's cell as it was.", "In our tests the cohesive energies of 22 transition metals missed by 0.4 eV per atom on average, and a compound carries its elements' errors in proportion.", "The states at the Fermi level are averaged over about 0.1 eV.", "Our list of phases has no other structure of this formula, so none was compared."], "structure": {"cell": {"a": 4.297, "c": 11.367}, "sites": [["Sr", "2a", 0, 0, 0], ["Zr", "2c", 0, 0.5, 0.25], ["Ir", "4e", 0, 0, 0.3851], ["Al", "2d", 0, 0.5, 0.75]], "relaxed_in": "r²SCAN", "before_relaxation": {"source": "a calculated one from the Alexandria database", "space_group": "I-4m2", "cell": {"a": 4.319, "c": 11.446}, "sites": [["Sr", "2a", 0, 0, 0], ["Zr", "2c", 0, 0.5, 0.25], ["Ir", "4e", 0, 0, 0.3852], ["Al", "2d", 0, 0.5, 0.75]]}}, "values": {"formation_energy_eV_per_atom": -0.78, "energy_above_hull_meV_per_atom": 35, "cohesive_energy_eV_per_atom": 5.85, "band_gap_eV": 0.0, "states_at_fermi_level_per_eV_per_atom": 0.48, "unenhanced_sommerfeld_coefficient_mJ_per_K2_per_mol_of_atoms": 1.14, "density_g_per_cm3": 9.34, "volume_Å3_per_atom": 20.98, "magnetic_order": "none", "formation_energy_with_spin_orbit_eV_per_atom": -0.763, "band_gap_with_spin_orbit_eV": 0.0, "states_at_fermi_level_with_spin_orbit_per_eV_per_atom": 0.52, "dimensions_of_bonding": 3, "is_polar": false, "nearest_neighbours_Å": {"Ir–Ir": 2.61, "Ir–Al": 2.64, "Zr–Ir": 2.64, "Sr–Ir": 3.31}, "neighbours": {"Sr": "8 Ir at 3.31 Å, 4 Zr at 3.56 Å and 4 Al at 3.56 Å", "Zr": "4 Ir at 2.64 Å, 4 Al at 3.04 Å and 4 Sr at 3.56 Å [distorted cuboctahedron]", "Ir": "1 Ir at 2.61 Å, 2 Zr at 2.64 Å, 2 Al at 2.64 Å and 4 Sr at 3.31 Å", "Al": "4 Ir at 2.64 Å, 4 Zr at 3.04 Å and 4 Sr at 3.56 Å [distorted cuboctahedron]"}, "lowest_mixture_of_other_formulas": [{"formula": "ZrIr5Al4", "space_group": "P4/mmm", "share_of_atoms": 0.417, "formation_energy_eV_per_atom": -1.04, "structure_is_from": "Alexandria"}, {"formula": "ZrIr", "space_group": "Cmcm", "share_of_atoms": 0.25, "formation_energy_eV_per_atom": -0.972, "structure_is_from": "the Materials Project"}, {"formula": "Sr6Ir", "space_group": "Pnma", "share_of_atoms": 0.233, "formation_energy_eV_per_atom": -0.158, "structure_is_from": "Alexandria"}, {"formula": "ZrIrAl", "space_group": "Pnma", "share_of_atoms": 0.1, "formation_energy_eV_per_atom": -1.024, "structure_is_from": "Alexandria"}], "energy_above_that_mixture_meV_per_atom": 35}, "notes_on_the_results": {"notes": ["The formation energy is relative to fcc Sr (ferromagnetic in r²SCAN, unlike the real metal; the moments lower that metal by about 8 meV per Sr atom), ω-Zr (lower in r²SCAN than its usual form), fcc Ir and fcc Al.", "No lower state came from starting with parallel or opposed spins."]}, "run_times": {"relaxation_and_ground_state": ["The learned potential PET-MAD, first guess at the structure, which DFT may not use (5 atoms): 11 s on 4 vCPUs (AMD EPYC).", "Our DFT code, r²SCAN single point, 8 runs: from 5 s (5 atoms, 288 k-points, light settings) to 30 s (10 atoms, 144 k-points, spin-polarised, light settings) on 4 vCPUs, summing to 1.9 min.", "Our DFT code, r²SCAN single point (10 atoms, 144 k-points, spin-polarised, light settings): 14 s on 16 vCPUs (AMD EPYC).", "Our DFT code, r²SCAN relaxation (5 atoms, 400 k-points, 5 steps): 19 s on 4 vCPUs (Intel Xeon).", "Our DFT code, r²SCAN single point with band energies (5 atoms, 512 k-points, bands at 184 k-points): 22 s on 4 vCPUs (AMD EPYC).", "Our DFT code, r²SCAN single point with density of states (5 atoms, 243 k-points, 1,944-point k-mesh for the density of states): 18 s on 4 vCPUs (AMD EPYC).", "Our DFT code, r²SCAN+SOC single point with density of states (5 atoms, 243 k-points, 1,944-point k-mesh for the density of states): 14 s on 16 vCPUs (AMD EPYC).", "Together these used 20 vCPU-minutes."]}}